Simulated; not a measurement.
{"formula": "FeNb4S8", "space_group": "P6_3/mmc", "property": "Bader charges", "method": {"name": "r²SCAN, with Bader's analysis of the density", "program": "our DFT code", "known_error": "In our tests on over 100 crystals, our DFT code's and VASP's mean charges of an element differed by 0.01 e in the median, and by about 0.3 e at most, in perchlorates, where our DFT code's match a calculation with all the electrons."}, "notes": ["Sites are numbered by element in the order of the structure's list, and are given only where an element's atoms differ by 0.05 e or more.", "A Bader charge is not an oxidation state: in a salt it's usually smaller, and in an alloy it also counts how the atoms share the space.", "Our own script averages the atoms' charges, and gives any maximum of the density on a bond between two like atoms of a non-metal or metalloid to those atoms.", "Electrons between the atoms, as in an electride, count as an atom's unless the density has a maximum there.", "The remaining notes are on the crystal's structure and ground state.", "Without a U, r²SCAN can turn an insulating sulfide or selenide with moments into a metal, as r²SCAN did GaV₄S₈ in our tests, though most such metals had no gap in HSE06 either.", "r²SCAN can give a metal moments that are too large, or that the real one lacks, and can choose the wrong order."], "caution": "The crystal's structure or ground state is in some doubt; see the notes after the results.", "structure": {"cell": {"a": 6.707, "c": 12.121}, "sites": [["Fe", "2a", 0, 0, 0], ["Nb", "2b", 0, 0, 0.25], ["Nb", "6h", 0.4946, 0.9892, 0.25], ["S", "4f", "1/3", "2/3", 0.1196], ["S", "12k", 0.1676, 0.3352, 0.6221]], "relaxed_in": "r²SCAN", "starting_structure": "a calculated one from the Materials Project"}, "values": {"mean_charges_e": {"Fe": 1.21, "Nb": 1.6, "S": -0.95}, "charges_of_unlike_sites_e": {"S1": -0.88, "S2": -0.97}, "mean_basin_volumes_Å3": {"Fe": 10.1, "Nb": 13.0, "S": 21.7}}, "ground_state": {"method": "r²SCAN", "program": "our DFT code", "energy_above_hull_meV_per_atom": 0, "magnetic_order": "antiferromagnetic"}, "notes_on_the_results": {"notes": ["The remaining notes are on the crystal's structure and ground state.", "Learned potentials relaxed some other structures of this formula and put them higher, and DFT didn't calculate them, so one may still be lower."]}, "run_times": {"this_property": ["Our DFT code, r²SCAN single point with Bader charges (52 atoms, 128 k-points, spin-polarised): 3.2 min on 16 vCPUs (AMD EPYC)."]}}